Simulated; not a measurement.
{"material": "amorphous Al₆₁Si₃₀Hf₉ oxynitride with 49% N", "family": "amorphous high-κ oxides", "design": {"base": "Al", "second": "Si", "second_percent": 30, "third": "Hf", "third_percent": 9, "fourth": null, "fourth_percent": 0, "nitrogen": 49}, "nominal_atomic_percent": {"Al": 25.83, "Hf": 3.81, "N": 28.25, "O": 29.4, "Si": 12.7}, "method": "One cell of this glass, which learned potentials quenched from the melt and DFT then relaxed. One cell's values scatter about the glass's. Springs kept the hot anions from pairing. So fast a quench leaves more disorder than a real glass has, and the composition may really crystallise or unmix. VASP then calculated the cells in r²SCAN+rVV10 at one k-point, without spin. A cell counts as relaxed if no force is over 0.15 eV/Å. A learned potential proposes how the ions follow a strain or a field, and directions in which it slides are pinned. That can leave one cell's modulus a fifth too high. The moduli are Voigt's averages, an upper bound. Neighbours are counted within 1.32 times the cation's usual distance to its three nearest anions, and their means are over the cations. The mean bond length averages each kind of bond's median. The formation energy is from the elements' crystals and molecules, whose runs had their own cutoff and k-meshes, with no correction. The electrons' responses are plain r²SCAN's. The spectrum is of independent electrons on a finer mesh, with the empty bands raised by HSE06's shift. Tauc's line is fitted where α is 30,000 to 200,000 per cm, and no gap is given where it ends well below the cells' lowest transitions. The index is at 633 nm, from ε∞ in a finite field, with that spectrum's dispersion.", "check_against_measurements": {"summary": "Against measurements on dense films and bulk glasses of oxides and oxynitrides, this method's mean error, and its root-mean-square error in a change, were: density 1% low and 5% (45 cases); Young's modulus 18% low and 21% (29 cases); index 1% high and 3% (34 cases); dielectric constant κ 3% low and 37% (76 cases); Tauc gap 13% low and 23% (31 cases, and 1 with no value). Over amorphous materials of all sorts, they were 1% high and 2% for 50 bond lengths, and 1% high and 13% for 53 coordination numbers. No formation energy or thermal conductivity was compared.", "properties": {"density": {"bar": "met", "least_change_taken_as_resolved": "12%"}, "Young's modulus": {"bar": "missed, with an error in a change of 21% (23% among films), against a bar of 11% and 64% for predicting no change", "least_change_taken_as_resolved": "26%"}, "refractive index": {"bar": "missed, with an error in a change of 4.1% among films, against a bar of 3.5% and 19% for predicting no change", "least_change_taken_as_resolved": "7%"}, "dielectric constant κ": {"bar": "missed, with an error in a change of 37% (45% among films), against a bar of 15% and 90% for predicting no change", "least_change_taken_as_resolved": "57%"}, "Tauc gap": {"bar": "missed, with an error in a change of 23%, against a bar of 9% and 39% for predicting no change", "least_change_taken_as_resolved": "26%"}, "mean bond length": {"bar": "missed, with an error in a change of 2.7% among films, against a bar of 2% and 22% for predicting no change", "least_change_taken_as_resolved": "4%"}, "mean coordination number": {"bar": "missed, with an error in a change of 13% (15% among films), against a bar of 10% and 69% for predicting no change", "least_change_taken_as_resolved": "17%"}}}, "atoms_in_the_cell": {"Al": 24, "Hf": 4, "N": 28, "O": 28, "Si": 13}, "density_g_per_cm3": 3.803, "youngs_modulus_gpa": 168.857, "mean_coordination": 4.293, "mean_bond_length_angstrom": 1.847, "formation_energy_ev_per_atom": -2.194, "static_dielectric_constant": 9.227, "refractive_index": 1.902, "tauc_gap_ev": 4.504, "bulk_modulus_gpa": 132.291, "shear_modulus_gpa": 65.587, "electronic_dielectric_constant": 3.519, "hse06_gap_between_levels_at_gamma_ev": 4.095, "failures": [], "structure_from_the_learned_potential": {"cubic_cell_side_angstrom": 10.404, "positions_angstrom": {"Al": [[5.209, 4.309, 8.377], [9.036, 3.115, 1.08], [1.118, 1.914, 10.252], [1.003, 4.757, 10.235], [0.752, 9.179, 4.676], [7.094, 1.347, 2.909], [7.544, 4.936, 7.352], [0.982, 4.008, 4.758], [9.476, 8.775, 6.63], [9.484, 6.43, 8.799], [7.383, 4.269, 3.294], [1.654, 7.537, 8.604], [4.327, 4.275, 4.09], [3.139, 2.077, 5.182], [2.428, 6.684, 3.854], [9.97, 1.151, 3.304], [8.958, 0.515, 0.513], [5.443, 6.739, 4.39], [2.179, 3.796, 2.267], [1.571, 0.453, 7.291], [6.23, 2.39, 5.807], [3.882, 7.896, 1.286], [7.885, 9.174, 4.472], [9.73, 1.344, 5.818]], "Hf": [[6.189, 7.221, 9.539], [5.868, 0.331, 9.774], [4.354, 9.516, 3.949], [1.097, 8.65, 1.445]], "N": [[2.383, 8.477, 10.108], [1.183, 5.274, 3.406], [1.054, 3.368, 8.935], [2.412, 8.359, 4.871], [1.428, 4.691, 6.373], [9.836, 9.338, 0.439], [9.53, 8.084, 4.843], [2.16, 2.019, 6.693], [9.57, 2.072, 9.998], [8.776, 1.609, 2.081], [0.215, 10.196, 6.264], [7.308, 10.25, 0.608], [3.759, 5.833, 4.968], [4.911, 8.721, 5.854], [4.709, 6.483, 0.416], [6.212, 5.849, 8.161], [8.218, 7.096, 9.917], [10.282, 4.384, 1.226], [3.575, 4.322, 7.631], [1.81, 1.973, 1.609], [2.875, 7.009, 7.339], [10.154, 7.126, 1.746], [8.822, 5.379, 3.554], [6.47, 9.992, 3.339], [2.793, 9.558, 7.59], [5.012, 3.857, 10.207], [3.238, 0.77, 4.014], [0.787, 10.189, 3.078]], "O": [[3.116, 9.695, 2.014], [6.543, 3.498, 7.132], [2.516, 4.681, 0.616], [5.972, 5.079, 3.913], [0.742, 6.197, 9.367], [9.344, 2.316, 7.195], [8.979, 4.576, 8.499], [4.77, 7.723, 3.062], [1.455, 0.557, 9.155], [7.686, 9.207, 6.388], [6.03, 0.775, 6.526], [10.229, 7.79, 7.85], [7.67, 8.021, 1.953], [5.788, 1.909, 1.776], [8.747, 0.461, 4.533], [3.906, 0.483, 9.828], [7.14, 2.661, 4.206], [5.996, 9.189, 8.389], [6.756, 2.124, 9.729], [8.477, 5.856, 6.213], [4.018, 4.345, 2.325], [7.379, 3.862, 1.443], [5.313, 8.952, 0.783], [2.551, 3.348, 4.068], [7.12, 7.403, 4.555], [2.461, 7.219, 2.169], [0.019, 2.434, 4.544], [4.698, 2.903, 5.175]], "Si": [[8.588, 6.594, 4.759], [3.254, 8.385, 6.433], [6.103, 9.568, 6.772], [2.974, 5.532, 6.54], [8.933, 7.918, 0.842], [9.736, 3.044, 8.573], [10.18, 5.594, 2.462], [2.776, 9.89, 9.274], [2.078, 3.509, 7.481], [6.166, 2.968, 0.604], [4.153, 4.961, 0.746], [2.291, 0.629, 2.62], [6.634, 9.254, 1.756]]}}, "structure_relaxed_by_dft": {"cubic_cell_side_angstrom": 10.388, "positions_angstrom": {"Al": [[5.195, 4.302, 8.369], [8.994, 3.106, 1.061], [1.116, 1.905, 10.236], [0.996, 4.742, 10.227], [0.755, 9.172, 4.668], [7.073, 1.351, 2.915], [7.527, 4.928, 7.338], [0.98, 3.997, 4.75], [9.461, 8.756, 6.618], [9.467, 6.41, 8.77], [7.364, 4.277, 3.303], [1.624, 7.511, 8.6], [4.329, 4.282, 4.101], [3.151, 2.081, 5.186], [2.429, 6.671, 3.84], [9.94, 1.164, 3.291], [8.939, 0.505, 0.502], [5.427, 6.76, 4.426], [2.196, 3.786, 2.28], [1.573, 0.456, 7.274], [6.229, 2.381, 5.804], [3.893, 7.872, 1.302], [7.878, 9.159, 4.453], [9.712, 1.34, 5.806]], "Hf": [[6.18, 7.217, 9.522], [5.853, 0.325, 9.762], [4.332, 9.493, 3.925], [1.115, 8.652, 1.431]], "N": [[2.38, 8.462, 10.068], [1.193, 5.245, 3.379], [1.045, 3.358, 8.922], [2.423, 8.359, 4.851], [1.407, 4.696, 6.367], [9.835, 9.32, 0.445], [9.527, 8.074, 4.831], [2.14, 2.027, 6.675], [9.551, 2.054, 9.977], [8.738, 1.599, 2.064], [0.218, 10.176, 6.258], [7.306, 10.195, 0.58], [3.746, 5.839, 4.973], [4.925, 8.642, 5.825], [4.707, 6.471, 0.41], [6.189, 5.849, 8.142], [8.206, 7.082, 9.893], [10.234, 4.377, 1.208], [3.561, 4.32, 7.62], [1.812, 1.977, 1.608], [2.848, 7.013, 7.332], [10.157, 7.113, 1.732], [8.816, 5.376, 3.553], [6.469, 9.974, 3.335], [2.854, 9.595, 7.546], [4.988, 3.835, 10.189], [3.25, 0.779, 4.004], [0.784, 10.19, 3.077]], "O": [[3.101, 9.677, 2.017], [6.529, 3.486, 7.133], [2.509, 4.669, 0.628], [5.967, 5.093, 3.944], [0.733, 6.17, 9.35], [9.314, 2.31, 7.181], [8.957, 4.563, 8.486], [4.771, 7.701, 3.045], [1.457, 0.555, 9.128], [7.677, 9.191, 6.382], [5.993, 0.752, 6.485], [10.221, 7.78, 7.84], [7.669, 7.998, 1.961], [5.767, 1.888, 1.773], [8.728, 0.465, 4.526], [3.895, 0.491, 9.831], [7.129, 2.665, 4.207], [5.976, 9.164, 8.369], [6.76, 2.112, 9.72], [8.475, 5.865, 6.223], [4.03, 4.343, 2.332], [7.345, 3.861, 1.453], [5.292, 8.947, 0.786], [2.562, 3.349, 4.076], [7.115, 7.399, 4.558], [2.459, 7.206, 2.161], [0.009, 2.44, 4.531], [4.703, 2.909, 5.18]], "Si": [[8.584, 6.591, 4.753], [3.253, 8.373, 6.419], [6.087, 9.527, 6.753], [2.953, 5.534, 6.534], [8.925, 7.895, 0.837], [9.713, 3.032, 8.564], [10.164, 5.581, 2.448], [2.787, 9.874, 9.238], [2.061, 3.511, 7.469], [6.144, 2.956, 0.606], [4.148, 4.95, 0.747], [2.283, 0.643, 2.626], [6.629, 9.229, 1.753]]}}, "run_times": ["melt and quench on the learned potential PET-MAD-S 1.6 (with VASP's single points, to correct its pressure), 6 runs (97 to 99 atoms): 5,955 to 6,161 s each on 4 vCPUs (AMD EPYC).", "r²SCAN+rVV10 relaxation in VASP, 6 runs (97 to 99 atoms): 263 to 460 s each on 16 vCPUs (AMD EPYC, Intel Xeon).", "r²SCAN response to a field in VASP, 4 runs (97 to 99 atoms): 844 to 2,278 s each on 16 vCPUs (AMD EPYC).", "r²SCAN+rVV10 force constants in VASP, 4 runs (97 to 99 atoms): 373 to 761 s each on 16 vCPUs (AMD EPYC).", "r²SCAN+rVV10 elastic constants in VASP, 6 runs (97 to 99 atoms): 582 to 1,842 s each on 16 vCPUs (AMD EPYC).", "HSE06 levels in VASP, 4 runs (97 to 99 atoms): 82 to 234 s each on 16 vCPUs (AMD EPYC, Intel Xeon).", "r²SCAN optical spectrum in VASP, 4 runs (97 to 99 atoms): 446 to 753 s each on 16 vCPUs (AMD EPYC)."]}